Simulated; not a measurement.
{"reaction": "CrBr4 → CrBr3 + Br", "what": "Loss of Br from chromium tetrabromide as a radical, in the gas", "about": "Each species is calculated as one uncharged molecule in vacuum, in its lowest form found, whatever its form in a real solid, liquid or vapour. Molecules are chosen to fill series, and some have never been made.", "series": ["Loss of Br from MBr4 as a radical, in the gas", "Loss of X from CrX4 as a radical, in the gas", "Loss of Br from CrBrₙ as a radical, in the gas"], "method": {"program": "The DFT code, in Gaussian basis sets, with all electrons and scalar relativity (X2C).", "structures": "Shapes, conformers and spins were searched with the learned potential OrbMol-v2. The lowest few of each spin were then relaxed in PBE0-D3(BJ), which also gave the harmonic vibrations. That used x2c-TZVPPall on C and H, and the energies' basis on other atoms.", "energies": "Single points on those structures, each with a search for lower electronic states, in x2c-TZVPPall (quadruple zeta from K on) with added diffuse functions, and with no counterpoise correction. Open shells are unrestricted, and so is a singlet where that lowers it. Each species has the spin that is lowest in ωB97M-V, which is the main method. ωB97M(2) is a double hybrid. Its second-order term can fail badly for a partly filled d shell, above all in the first row.", "CCSD(T)": "On restricted Hartree–Fock orbitals, in x2c-TZVPPall, plus MP2's change on going to x2c-QZVPPall with added diffuse functions. Hf to Hg instead have cc-pwCVTZ-PP and cc-pwCVQZ-PP, with core potentials. The valence is correlated, with any shells just under it, and the rest is frozen. It isn't extrapolated to a complete basis. Where CCSD(T)'s reference wasn't Hartree–Fock's lowest determinant, both runs of MP2 kept that reference, by maximum overlap. ", "thermal_terms": "An ideal gas at 1 bar, of rigid rotors with PBE0-D3(BJ)'s unscaled harmonic vibrations. The entropy of modes under about 100 cm⁻¹ is damped by Grimme's formula. Only one conformer counts, so entropies and free energies of floppy molecules are rough. All the methods share these terms, and the spin–orbit shift.", "charges_and_bond_orders": "Intrinsic charges and spin populations come from the DFT code's own form of intrinsic atomic orbitals, and bond orders are Wiberg–Mayer indices in similar orbitals.", "spin_orbit_coupling": "Only degenerate radicals' first-order lowering is counted, from their PBE0 orbitals, or for a free atom from the DFT code's built-in PBE atom."}, "check_against_measurements": "On 30 measured transition metals' bond enthalpies (nearly all to F, Cl or methyl, and none of them to Zr or Hf), ωB97M-V is off by a mean of 18 kJ/mol (4.8%), and passes the marks that were set beforehand. Its changes between like molecules are 23% off, and 47 of the 49 clear ones have the right sign. The other methods' mean errors are PBE0-D3(BJ) 3.7%, r²SCAN-D4 6.2%, ωB97M(2) 5.3%, CCSD(T) 3.8% on 25. CCSD(T)'s leaves out 1 case with a free Cu atom or opposed spins, withheld by a rule made after this check showed that such values can be far off.", "check_of_the_search": "Of 139 random reactions that were searched again, with 2.5 times the effort and other random starts, 0 of 263 species and 2 of 32 saddles came out over 4 kJ/mol lower. The largest fall in a barrier was 41 kJ/mol (13%). The reaction enthalpies moved by a mean of 0.1 kJ/mol (0.04%). That leaves out 1 whose repeat hadn't ended.", "doubts": ["Some of these results are doubtful; see the notes after them."], "products_less_reactants": {"enthalpy_at_298_K_kJ_per_mol": {"ωB97M-V": 153.4, "PBE0-D3(BJ)": 178.1, "r²SCAN-D4": 233.9, "ωB97M(2)": 233.2, "CCSD(T)": 184.3}, "agreement": "The 5 values agree on its sign. They span 80 kJ/mol, or 52% of ωB97M-V's.", "its_parts_kJ_per_mol": {"ωB97M-V electronic energy": 170.8, "spin–orbit shift": -15.4, "PBE0-D3(BJ) zero-point energy": -3.7, "heating to 298 K": 1.7}, "PBE0-D3(BJ)_entropy_at_298_K_J_per_mol_K": 149, "ωB97M-V_Gibbs_energy_at_1_bar_kJ_per_mol": {"298 K": 109, "500 K": 78, "700 K": 48}, "D3(BJ)_dispersion's_part_of_PBE0's_value_kJ_per_mol": 11.7}, "the_broken_bond_in_PBE0-D3(BJ)": {"ligand": "Br", "distances_Å": {"Cr–Br": 2.248}, "bond_order": 1.0, "relaxed_force_constant_N_per_m": 225, "ligand's_intrinsic_charge_e": -0.27, "ligand's_Bader_charge_e": -0.38, "electronic_energy_to_part_the_unrelaxed_fragments_kJ_per_mol": 212, "their_relaxation_afterwards_kJ_per_mol": {"the rest": -17, "the ligand": 0}}, "ceilings_on_the_rate": {"method": "A rough ceiling, as no path was searched: the equilibrium constant, times the rate at which the two products would rejoin if every collision of hard spheres 5 Å across did so, and at most kT/h. A barrier to rejoining, a change of spin or the need to line up makes the real rate lower, perhaps by powers of ten. It's the forward rate alone, in the high-pressure limit, so a small molecule at a reactor's pressure can be far slower, and a surface far faster. The rates aren't checked against measurements, and an error of 10 kJ/mol changes one 8-fold at 300 °C. The methods share their entropies, whose error can be tenfold too, and isn't in the spread.", "200 °C": {"log10_of_the_rate_per_s": {"ωB97M-V": 0.6, "PBE0-D3(BJ)": -2.1, "r²SCAN-D4": -8.3, "ωB97M(2)": -8.2, "CCSD(T)": -2.8}, "spread_across_methods_in_powers_of_ten": 8.9, "in_ωB97M-V": {"set_by": "the products' parting", "ΔH_kJ_per_mol": 153, "log10_of_the_prefactor_of_exp(−ΔH/RT)_per_s": 17.5}}, "300 °C": {"log10_of_the_rate_per_s": {"ωB97M-V": 3.5, "PBE0-D3(BJ)": 1.3, "r²SCAN-D4": -3.8, "ωB97M(2)": -3.7, "CCSD(T)": 0.7}, "spread_across_methods_in_powers_of_ten": 7.3, "in_ωB97M-V": {"set_by": "the products' parting", "ΔH_kJ_per_mol": 153, "log10_of_the_prefactor_of_exp(−ΔH/RT)_per_s": 17.4}}, "400 °C": {"log10_of_the_rate_per_s": {"ωB97M-V": 5.6, "PBE0-D3(BJ)": 3.7, "r²SCAN-D4": -0.6, "ωB97M(2)": -0.6, "CCSD(T)": 3.2}, "spread_across_methods_in_powers_of_ten": 6.2, "in_ωB97M-V": {"set_by": "the products' parting", "ΔH_kJ_per_mol": 152, "log10_of_the_prefactor_of_exp(−ΔH/RT)_per_s": 17.4}}}, "species": [{"species": "CrBr4", "name": "chromium tetrabromide", "formula": "Br4Cr", "spin": "triplet", "⟨S²⟩_in_ωB97M-V": 2.103, "spins_tried": ["singlet", "triplet"], "electronic_energies_of_other_low_spins_over_this_one_kJ_per_mol": {"broken-symmetry singlet (a mixture of spins, with ⟨S²⟩ = 1.00 in ωB97M-V)": {"ωB97M-V": 60.5, "PBE0-D3(BJ)": 58.9, "r²SCAN-D4": 63.5, "ωB97M(2)": 38.8}}, "starts_relaxed": {"by the learned potential": 22, "by DFT, until clearly higher": 10}, "in_PBE0-D3(BJ)": {"bonds_to_the_centre": [{"ligand": "Br", "count": 4, "distances_Å": {"Cr–Br": 2.248}, "bond_order": 1.0, "relaxed_force_constant_N_per_m": 225, "ligand's_intrinsic_charge_e": -0.27}], "angles_degrees": {"Br–Cr–Br": [109, 110]}, "centre's_charge_e": {"intrinsic": 1.07, "Bader": 1.51}, "centre's_intrinsic_spin_population": 2.22, "dipole_moment_D": 0.0, "highest_filled_level_eV": -8.38, "orbital_gap_eV": 3.75, "zero_point_energy_kJ_per_mol": 10.7, "entropy_at_298_K_J_per_mol_K": 397, "strongest_harmonic_infrared_bands_[cm⁻¹,km/mol]": [[383, 202]], "atoms_Å": "Cr 0.000 0.000 0.000; Br 0.536 -2.179 0.119; Br 0.091 0.676 -2.141; Br 1.452 1.196 1.228; Br -2.080 0.304 0.795"}}, {"species": "CrBr3", "name": "chromium tribromide", "formula": "Br3Cr", "spin": "quartet", "⟨S²⟩_in_ωB97M-V": 3.856, "spins_tried": ["doublet", "quartet"], "electronic_energies_of_other_low_spins_over_this_one_kJ_per_mol": {"broken-symmetry doublet (a mixture of spins, with ⟨S²⟩ = 1.76 in ωB97M-V)": {"ωB97M-V": 93.7, "PBE0-D3(BJ)": 85.7, "r²SCAN-D4": 62.8, "ωB97M(2)": 82.1}}, "starts_relaxed": {"by the learned potential": 22, "by DFT, until clearly higher": 10}, "in_PBE0-D3(BJ)": {"bonds_to_the_centre": [{"ligand": "Br", "count": 3, "distances_Å": {"Cr–Br": 2.269}, "bond_order": 0.91, "relaxed_force_constant_N_per_m": 216, "ligand's_intrinsic_charge_e": -0.36}], "angles_degrees": {"Br–Cr–Br": [120]}, "centre's_charge_e": {"intrinsic": 1.09, "Bader": 1.4}, "centre's_intrinsic_spin_population": 3.34, "dipole_moment_D": 0.23, "highest_filled_level_eV": -8.17, "orbital_gap_eV": 3.45, "zero_point_energy_kJ_per_mol": 7.0, "entropy_at_298_K_J_per_mol_K": 371, "strongest_harmonic_infrared_bands_[cm⁻¹,km/mol]": [[395, 148]], "atoms_Å": "Cr 0.000 0.000 0.000; Br -0.405 1.177 -1.897; Br -1.570 -0.087 1.636; Br 2.062 -0.872 0.368"}}, {"species": "Br", "name": "bromine atom", "formula": "Br", "smiles": "[Br]", "spin": "doublet", "⟨S²⟩_in_ωB97M-V": 0.752}], "notes_on_the_results": {"doubts": ["ωB97M-V's reaction energy is 31 kJ/mol below CCSD(T)'s 202 (both electronic), so the main value is unsure.", "The DFT code warned of CrBr3 in CCSD(T) (reference not lowest), so that method's value is less sure."]}, "run_times": ["search over shapes, conformers and spins, with the learned potential OrbMol-v2, 2 runs (4 to 5 atoms): 17 to 23 s each on 4 vCPUs (AMD EPYC).", "PBE0-D3(BJ) relaxations and vibrations, in the DFT code, 3 runs (1 to 5 atoms): 7 to 10,073 s each on 4 vCPUs (AMD EPYC, Intel Xeon).", "single points in four functionals, with PBE0's charges and bond orders, in the DFT code, 5 runs (1 to 5 atoms): 12 to 832 s each on 4 vCPUs (AMD EPYC, Intel Xeon).", "CCSD(T) in a triple-zeta basis, and MP2 in a quadruple-zeta one, in the DFT code, 3 runs (4 to 5 atoms): 608 to 1,178 s each on 16 vCPUs (AMD EPYC, Intel Xeon).", "CCSD(T) in a triple-zeta basis, and MP2 in a quadruple-zeta one, in the DFT code (1 atoms): 4 s on 4 vCPUs (AMD EPYC).", "PBE0-D3(BJ) single points of the two unrelaxed fragments, in the DFT code (4 atoms): 27 s on 4 vCPUs (AMD EPYC)."]}